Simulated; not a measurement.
{"formula": "Y5Nb2O12", "space_group": "C2/m", "property": "pair of antisites", "of": {"defect": "Nb and Y on each other's sites", "charge": 0}, "method": {"name": "r²SCAN supercell, relaxed in a fixed cell", "program": "dft", "known_error": "It wasn't checked against measurement; in our tests larger cells changed it by up to 0.52 eV, and may change it by more where the two atoms aren't neighbours or leave their sites."}, "notes": ["Only the neutral defect was calculated, though in a crystal with a gap a charged one may cost less.", "An element's sites are numbered in the order in which the structure lists them.", "The remaining notes are on the crystal's structure and ground state.", "r²SCAN can choose the wrong magnetic order, or give one to a crystal that really has none."], "caution": "The crystal's structure or ground state is in some doubt; see the notes after the results.", "structure": {"cell": {"a": 12.322, "b": 5.88, "c": 7.391, "beta": 107.58}, "sites": [["Y", "2a", 0, 0, 0], ["Y", "4i", 0.3021, 0, 0.1372], ["Y", "4i", 0.3095, 0, 0.6753], ["Nb", "4h", 0, 0.2369, 0.5], ["O", "4i", 0.0007, 0, 0.3043], ["O", "4i", 0.4993, 0, 0.6903], ["O", "8j", 0.1541, 0.2509, 0.074], ["O", "8j", 0.1652, 0.2652, 0.5846]], "relaxed_in": "r²SCAN", "starting_structure": "a calculated one from the Alexandria database"}, "values": {"energy_to_exchange_two_nearby_atoms_eV": null}, "ground_state": {"method": "r²SCAN", "program": "dft", "energy_above_hull_meV_per_atom": 17, "magnetic_order": "antiferromagnetic"}, "notes_on_the_results": {"notes": ["Its energy isn't settled. The crystal itself has a lower form, into which the defect lets it relax. With both atoms back on their own sites, the supercell of 114 atoms relaxes to 5 meV per atom under the crystal, or 0.60 eV in all. There O has moved furthest, by 0.12 Å, and to within 0.1 Å the space group is P-1. In a supercell of 114 atoms that repeats every 11.3 Å, the calculation gave 2.14 eV for the exchange of Nb–Y2 (3.40 Å). The swap is set against the supercell relaxed without it, which lies 0.60 eV under the undistorted crystal. A lone swap's energy in this crystal may be very different, so nothing here counts as a value. A learned potential (PET-OMat) finds the crystal itself ready to distort, as DFT does, so DFT started from the undistorted crystal. Other minima weren't looked for, and one may be lower.", "The remaining notes are on the crystal's structure and ground state.", "Where a spin is spread over several atoms, as here, the gap in r²SCAN was typically about half of HSE06's in our tests."]}, "run_times": {"this_property": ["The learned potential PET-OMat, relaxations of a supercell with an antisite pair (114 atoms, 3 defect positions): 93 s on 16 vCPUs (AMD EPYC).", "r²SCAN relaxation in a fixed cell, 8 runs (114 atoms, 8 k-points, spin-polarised): from 4.0 min (10 steps) to 12 min (25 steps) on 16 vCPUs (AMD EPYC), summing to 69 min.", "r²SCAN single point, 15 runs: from 62 s (38 atoms, 108 k-points, spin-polarised) to 3.6 min (114 atoms, 36 k-points) on 16 vCPUs, summing to 28 min.", "r²SCAN single point (38 atoms, 24 k-points, spin-polarised): 56 s on 4 vCPUs (Intel Xeon 6975P-C).", "Together these used 26 vCPU-hours.", "Its runs, timed or not, include those on the perfect crystal."]}}